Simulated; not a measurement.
{"title": "The residual resistivity of Rh (fcc) with Re on sites of Rh, 2.9 for each 100 of all its sites", "composition, at.%": {"Rh": 97.1, "Re": 2.9}, "the perfect crystal": "Rh (fcc), Fm-3m (225)", "series": ["The residual resistivity of Rh (fcc) with Re on sites of Rh", "The residual resistivity of Rh (fcc) with defects, about 3 for each 100 of all the crystal's sites", "The residual resistivity of metals with Re on sites of the host, about 3 for each 100 of all the crystal's sites"], "method": "The Kubo–Greenwood formula, summed by our own script on the levels and velocities of plane-wave PAW DFT in VASP 6.6.1, in r²SCAN, PBEsol and LDA, all on structures that PBEsol relaxed at 400 eV on 2×2×2 k-points. Each method has one self-consistent run on each cell, on 8 other inequivalent k-points, at 400 eV, with a Gaussian smearing of 0.1 eV and the PBE PAW datasets Rh and Re. The runs have no spin, and no moments were tried. A periodic cell conducts perfectly by itself, so each one's conductivity, as a mean over directions, was summed with an added scattering rate η of 0.1 to 0.5 eV (a Lorentzian's half width), and fitted to 1/(ρ + aη) + cη. The result is the cells' mean ρ, and the extrapolation is our own. The atoms are at rest, so it leaves out phonons, as well as grain boundaries, surfaces, spin–orbit coupling and localisation beyond the cell.", "structures found by": "Three supercells of different shapes each had 208 Rh sites. In each, 6 random Rh atoms were replaced by Re. Each cell was shaken and relaxed on the learned potential PET-MAD, and PBEsol then relaxed its atoms and its cell. The disorder is frozen in, and wasn't annealed. We didn't calculate whether the crystal would hold so much, or would hold it in this form, so a real film may instead have other defects, clusters or a second phase.", "our tests": "We compared about 680 of our results with about 3 defects for each 100 sites, in PBEsol, with the dilute limit by another method and program, which they needn't match exactly. In hosts with ample carriers, about 530 defects with no spin gave a median of 0.99 times that limit, with four fifths between 0.78 and 1.22 times, and all between 0.3 and 2.5. Another 70 weak scatterers, whose limit is under 5 µΩ·cm, gave 0.8 to 2.3 times, and 34 that were run with spin 0.2 to 1.9. In semimetals and other hosts with few carriers, 46 gave 0.1 to 3.3 times. That leaves out the cases that we call unresolved and ten whose guests lay in another place, and no larger amount was compared. The functionals share these errors, so their spread is no bound on them.", "lab check": "This method narrowly passed its lab check on crystals. r²SCAN (or PBEsol, for three with moments) was off by a factor of 1.32 on average, where our limit for passing is 1.35, against the measured residual resistivities of 21 crystals with 2 to 26% of vacancies or solutes. It gave 0.6 to 1.3 times the measured value, but 3.5 times for one nitride whose perfect crystal is unstable. It put in the right order all ten pairs that differ only in amount, and whose measured values differ by over 20%. None had interstitials or exchanged atoms, and none was of NiAl, TiN, Ru, Mo, Rh or Ir.", "results": {"r²SCAN": {"the residual resistivity, in µΩ·cm": 5.3, "the same from each cell alone, µΩ·cm": [5.0, 5.2, 5.8], "the same from η of 0.2 to 0.6 eV, µΩ·cm": 5.9, "the same for the perfect crystal, which should give zero, µΩ·cm": 0.3, "states at the Fermi level, per eV and atom": 1.1, "the perfect crystal's states there": 1.1}, "PBEsol": {"the residual resistivity, in µΩ·cm": 5.1, "the same from each cell alone, µΩ·cm": [4.8, 5.0, 5.5], "the same from η of 0.2 to 0.6 eV, µΩ·cm": 5.8, "the same for the perfect crystal, which should give zero, µΩ·cm": 0.3, "states at the Fermi level, per eV and atom": 1.2, "the perfect crystal's states there": 1.2}, "LDA": {"the residual resistivity, in µΩ·cm": 5.0, "the same from each cell alone, µΩ·cm": [4.8, 4.9, 5.4], "the same from η of 0.2 to 0.6 eV, µΩ·cm": 5.7, "the same for the perfect crystal, which should give zero, µΩ·cm": 0.3, "states at the Fermi level, per eV and atom": 1.2, "the perfect crystal's states there": 1.2}}, "the methods' range, as % of their mean": 6, "the resistivity over the number of defects for each 100 of all the sites, µΩ·cm": {"r²SCAN": 1.8, "PBEsol": 1.8, "LDA": 1.7}, "each element's rough share of the states at the Fermi level within the atoms' spheres, in r²SCAN, %": {"Rh": 98, "Re": 2}, "the relaxed cells, in PBEsol": {"density, g/cm³": 13.0, "the perfect crystal's density, g/cm³": 12.7, "swelling over the perfect crystal with as many sites, % by volume (unsure by 0.5 points or more)": 0.2, "the largest principal strain of any cell against the perfect crystal, at equal volumes, % (unsure by up to 2 points)": 0.1, "rms move of the atoms from their sites, Å": 0.02, "shortest and typical distance from an atom of the first element to the nearest of the second, Å": {"Re–Re": [2.68, 4.16], "Re–Rh": [2.62, 2.63], "Rh–Rh": [2.63, 2.66]}}, "the first cell": {"vectors, Å": [[3.781, -9.438, 9.444], [3.778, -7.555, -11.336], [13.223, 5.662, 0.003]], "atoms, Å": [["Rh", 16.97, -3.79, -9.43], ["Rh", 16.99, -5.67, -7.57], ["Rh", 17.0, -7.55, -5.67], ["Rh", 15.12, -11.33, -3.77], ["Rh", 17.0, -9.44, -3.78], ["Rh", 18.89, -7.56, -3.78], ["Rh", 15.13, -13.22, -1.9], ["Rh", 17.01, -11.33, -1.89], ["Rh", 18.89, -9.45, -1.89], ["Rh", 11.34, -5.66, -9.44], ["Rh", 13.24, -3.79, -9.45], ["Rh", 15.11, -1.89, -9.44], ["Rh", 9.44, -9.44, -7.57], ["Rh", 11.35, -7.56, -7.55], ["Rh", 13.24, -5.67, -7.57], ["Rh", 15.11, -3.8, -7.57], ["Rh", 9.45, -11.33, -5.67], ["Rh", 11.35, -9.44, -5.66], ["Rh", 13.23, -7.55, -5.67], ["Rh", 15.11, -5.67, -5.66], ["Rh", 16.99, -3.78, -5.65], ["Rh", 9.45, -13.22, -3.78], ["Rh", 11.33, -11.32, -3.78], ["Rh", 13.23, -9.45, -3.78], ["Rh", 15.11, -7.56, -3.78], ["Rh", 17.0, -5.67, -3.78], ["Rh", 9.46, -15.12, -1.89], ["Rh", 11.34, -13.22, -1.89], ["Rh", 13.23, -11.34, -1.89], ["Rh", 15.11, -9.45, -1.89], ["Rh", 17.0, -7.56, -1.89], ["Rh", 15.1, -11.31, 0.01], ["Rh", 17.0, -9.44, 0.0], ["Rh", 18.89, -7.55, 0.01], ["Rh", 5.7, -7.55, -9.46], ["Rh", 7.56, -5.66, -9.45], ["Rh", 9.45, -3.78, -9.45], ["Rh", 5.67, -9.44, -7.58], ["Rh", 7.56, -7.57, -7.57], ["Rh", 9.45, -5.67, -7.56], ["Rh", 11.34, -3.78, -7.56], ["Rh", 13.22, -1.89, -7.55], ["Rh", 15.11, -0.01, -7.56], ["Rh", 5.68, -11.33, -5.66], ["Rh", 7.56, -9.44, -5.67], ["Rh", 9.44, -7.56, -5.67], ["Rh", 11.32, -5.67, -5.66], ["Rh", 13.22, -3.78, -5.67], ["Rh", 15.11, -1.87, -5.64], ["Rh", 7.56, -11.33, -3.78], ["Rh", 9.45, -9.44, -3.78], ["Rh", 11.34, -7.56, -3.78], ["Rh", 13.22, -5.67, -3.78], ["Rh", 15.11, -3.79, -3.78], ["Rh", 7.54, -13.2, -1.89], ["Rh", 9.44, -11.33, -1.89], ["Rh", 11.33, -9.44, -1.89], ["Rh", 13.22, -7.55, -1.89], ["Rh", 15.11, -5.66, -1.89], ["Rh", 17.01, -3.78, -1.89], ["Rh", 7.55, -15.1, 0.0], ["Rh", 9.44, -13.22, 0.0], ["Rh", 11.34, -11.34, 0.0], ["Rh", 13.22, -9.44, 0.0], ["Rh", 15.11, -7.55, 0.0], ["Rh", 17.0, -5.67, 0.0], ["Rh", 13.23, -11.33, 1.88], ["Rh", 15.1, -9.44, 1.88], ["Rh", 17.01, -7.56, 1.89], ["Rh", 3.77, -7.56, -7.55], ["Rh", 5.68, -5.67, -7.57], ["Rh", 7.56, -3.78, -7.55], ["Rh", 5.67, -7.56, -5.67], ["Rh", 7.55, -5.65, -5.66], ["Rh", 9.45, -3.78, -5.67], ["Rh", 11.33, -1.89, -5.66], ["Rh", 13.24, 0.0, -5.65], ["Rh", 5.68, -9.45, -3.78], ["Rh", 7.56, -7.56, -3.79], ["Rh", 9.44, -5.67, -3.78], ["Rh", 11.32, -3.79, -3.78], ["Rh", 13.24, -1.88, -3.78], ["Rh", 5.66, -11.33, -1.89], ["Rh", 7.56, -9.44, -1.89], ["Rh", 9.45, -7.56, -1.89], ["Rh", 11.34, -5.67, -1.89], ["Rh", 13.23, -3.78, -1.89], ["Rh", 15.11, -1.87, -1.9], ["Rh", 7.56, -11.33, 0.0], ["Rh", 9.45, -9.45, 0.0], ["Rh", 11.34, -7.55, 0.0], ["Rh", 13.23, -5.66, 0.0], ["Rh", 15.12, -3.79, 0.01], ["Rh", 7.56, -13.22, 1.89], ["Rh", 9.44, -11.33, 1.89], ["Rh", 11.33, -9.44, 1.89], ["Rh", 13.22, -7.55, 1.89], ["Rh", 15.11, -5.67, 1.89], ["Rh", 17.0, -3.78, 1.89], ["Rh", 13.23, -9.44, 3.78], ["Rh", 15.13, -7.55, 3.76], ["Rh", 16.99, -5.67, 3.77], ["Rh", 3.77, -5.67, -5.66], ["Rh", 5.66, -3.78, -5.66], ["Rh", 7.57, -1.9, -5.69], ["Rh", 3.77, -7.54, -3.78], ["Rh", 5.68, -5.66, -3.78], ["Rh", 7.55, -3.77, -3.77], ["Rh", 9.45, -1.89, -3.78], ["Rh", 11.33, 0.0, -3.77], ["Rh", 13.24, 1.87, -3.77], ["Rh", 5.67, -7.55, -1.89], ["Rh", 7.57, -5.68, -1.89], ["Rh", 9.45, -3.78, -1.89], ["Rh", 11.35, -1.92, -1.9], ["Rh", 13.22, -0.01, -1.9], ["Rh", 5.67, -9.43, -0.01], ["Rh", 7.56, -7.55, 0.0], ["Rh", 9.45, -5.67, 0.0], ["Rh", 11.34, -3.78, 0.0], ["Rh", 13.23, -1.89, 0.0], ["Rh", 15.11, 0.01, 0.01], ["Rh", 5.67, -11.31, 1.88], ["Rh", 7.56, -9.44, 1.89], ["Rh", 9.45, -7.55, 1.89], ["Rh", 11.34, -5.66, 1.89], ["Rh", 13.23, -3.78, 1.89], ["Rh", 15.12, -1.9, 1.88], ["Rh", 7.56, -11.33, 3.78], ["Rh", 9.45, -9.44, 3.78], ["Rh", 11.34, -7.55, 3.77], ["Rh", 13.22, -5.67, 3.78], ["Rh", 15.11, -3.78, 3.78], ["Rh", 13.22, -7.56, 5.68], ["Rh", 15.1, -5.65, 5.67], ["Rh", 16.99, -3.78, 5.65], ["Rh", 15.11, 1.87, -5.65], ["Rh", 3.77, -3.79, -3.78], ["Rh", 5.67, -1.87, -3.75], ["Rh", 7.57, 0.01, -3.77], ["Rh", 3.77, -5.68, -1.92], ["Rh", 5.66, -3.76, -1.89], ["Rh", 7.58, -1.9, -1.9], ["Rh", 9.43, 0.01, -1.89], ["Rh", 11.34, 1.88, -1.9], ["Rh", 13.2, 3.77, -1.9], ["Rh", 3.78, -7.54, -0.01], ["Rh", 5.68, -5.66, 0.01], ["Rh", 7.56, -3.79, 0.0], ["Rh", 9.44, -1.89, 0.0], ["Rh", 11.32, 0.01, 0.03], ["Rh", 13.2, 1.87, 0.01], ["Rh", 5.67, -7.55, 1.88], ["Rh", 7.57, -5.67, 1.89], ["Rh", 9.45, -3.77, 1.89], ["Rh", 11.33, -1.9, 1.89], ["Rh", 13.2, 0.0, 1.89], ["Rh", 5.67, -9.44, 3.78], ["Rh", 7.55, -7.54, 3.76], ["Rh", 9.45, -5.67, 3.78], ["Rh", 11.34, -3.77, 3.77], ["Rh", 13.22, -1.88, 3.78], ["Rh", 15.11, 0.0, 3.78], ["Rh", 5.68, -11.32, 5.68], ["Rh", 7.56, -9.46, 5.68], ["Rh", 9.46, -7.56, 5.69], ["Rh", 11.34, -5.68, 5.68], ["Rh", 13.22, -3.78, 5.67], ["Rh", 15.11, -1.88, 5.66], ["Rh", 13.21, -5.68, 7.56], ["Rh", 15.13, -3.75, 7.55], ["Rh", 1.91, -3.77, -1.91], ["Rh", 5.66, -0.01, -1.88], ["Rh", 3.77, -3.75, 0.0], ["Rh", 5.63, -1.88, 0.0], ["Rh", 7.56, 0.01, -0.01], ["Rh", 9.44, 1.89, 0.0], ["Rh", 11.34, 3.75, 0.01], ["Rh", 3.78, -5.68, 1.9], ["Rh", 5.65, -3.76, 1.88], ["Rh", 7.56, -1.91, 1.91], ["Rh", 9.45, 0.02, 1.89], ["Rh", 3.78, -7.55, 3.78], ["Rh", 5.67, -5.66, 3.78], ["Rh", 7.56, -3.78, 3.78], ["Rh", 9.45, -1.89, 3.79], ["Rh", 11.33, 0.01, 3.77], ["Rh", 5.67, -7.56, 5.67], ["Rh", 7.56, -5.66, 5.66], ["Rh", 9.45, -3.78, 5.67], ["Rh", 11.34, -1.91, 5.68], ["Rh", 5.69, -9.45, 7.57], ["Rh", 7.55, -7.55, 7.56], ["Rh", 9.46, -5.68, 7.56], ["Rh", 1.92, -1.87, 0.01], ["Rh", 5.67, 1.87, -0.01], ["Rh", 1.91, -3.76, 1.88], ["Rh", 5.65, -0.01, 1.88], ["Rh", 3.77, -3.77, 3.77], ["Rh", 3.78, -5.67, 5.67], ["Rh", 3.78, -7.54, 7.56], ["Rh", 20.77, -11.33, -1.89], ["Re", 15.11, 0.0, -3.78], ["Re", 11.34, -7.54, 7.54], ["Re", 3.77, -1.9, -1.89], ["Re", 11.36, 1.89, 1.91], ["Re", 3.78, 0.0, 0.0], ["Re", 3.78, -1.89, 1.9]]}, "run_times": ["relaxations with the learned potential PET-MAD, and not DFT, 4 runs (208 atoms): 31 to 48 s each on 4 vCPUs (AMD EPYC, Intel Xeon).", "PBEsol relaxation, in VASP, 4 runs (208 atoms): 1,520 to 7,717 s each on 32 vCPUs (AMD EPYC, Intel Xeon).", "r²SCAN single point with optical matrix elements, in VASP, 6 runs (208 atoms): 2,583 to 8,656 s each on 32 vCPUs (AMD EPYC).", "PBEsol single point with optical matrix elements, in VASP, 6 runs (208 atoms): 1,540 to 4,306 s each on 32 vCPUs (AMD EPYC, Intel Xeon).", "LDA single point with optical matrix elements, in VASP, 6 runs (208 atoms): 1,987 to 5,646 s each on 32 vCPUs (AMD EPYC, Intel Xeon)."]}